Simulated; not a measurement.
{"formula": "CoNi5Ir2", "space_group": "Pbam", "property": "Mössbauer parameters", "of": {"nucleus": "193Ir"}, "method": {"name": "r²SCAN", "program": "dft", "known_error": "These runs use the DFT code's usual PAW data, as the ground state did."}, "notes": ["The hyperfine field rests on the calculated magnetic order, leaves out its orbital and dipolar parts, which can be as large, and isn't given as a value. It has hardly been tested at this nucleus, and may be several times off.", "Spin–orbit coupling is left out, which can move the gradients at and beside Ir. In our tests it moved some heavy elements' by next to nothing, and Bi's in Bi₂Se₃ by over half.", "The gradients are those of the magnetic state, whose order, uneven filling of the orbitals or slight distortion can give a site a gradient or an asymmetry that the structure's symmetry forbids.", "The remaining notes are on the crystal's structure and ground state.", "r²SCAN puts the magnetic metals Cr, Fe and Co too low in energy beside many of their compounds, so one that has been made can seem unstable, most of all where that element is among its competing phases.", "The magnetic orders were compared without spin–orbit coupling, which is strong on Ir, and can change which is lowest.", "r²SCAN can give a metal moments that are too large, or that the real one lacks, and can choose the wrong order."], "structure": {"cell": {"a": 5.109, "b": 10.226, "c": 3.582}, "sites": [["Co", "2a", 0, 0, 0], ["Ni", "2c", 0, 0.5, 0], ["Ni", "4g", 0.0101, 0.2483, 0], ["Ni", "4h", 0.2428, 0.626, 0.5], ["Ir", "4h", 0.2433, 0.8759, 0.5]], "relaxed_in": "r²SCAN", "starting_structure": "a calculated one from the Alexandria database"}, "values": {"sites": {"Ir": {"isomer_shift_mm_per_s": 0.69, "quadrupole_splitting_mm_per_s": -0.3, "Vzz_1e21_V_per_m2": -1.95, "asymmetry": 0.26, "Vzz_axis": "at 88° to its shortest bond (to Co)", "contact_hyperfine_field_T": null}}}, "ground_state": {"method": "r²SCAN", "program": "dft", "energy_above_hull_meV_per_atom": 34, "magnetic_order": "ferromagnetic"}, "notes_on_the_results": {"notes": ["The parameters are for atoms at rest. Velocities are for the γ ray of 73 keV. The splitting has the sign of eQVzz, for the ground level's tabulated quadrupole moment Q of +751 mb (Stone, IAEA, INDC(NDS)-0833, 2021).", "At Ir, a coarser mesh of k-points changes the quadrupole splitting by 0.04 mm/s.", "At Ir the calculation gives a contact hyperfine field of −64.7 T, counted as positive along the crystal's net spin moment.", "By Löwdin's projections in the DFT code, Ir's d orbitals hold 8.14 electrons, and dxy + dx²−y² − (dxz + dyz)/2 − dz² is −0.01, with z along the axis of Vzz. These counts move charge from anions to cations, so they compare only between sites with like neighbours, and to about 0.03 electron. A positive imbalance makes Vzz more positive, but uneven p orbitals, which aren't counted, often outweigh it.", "The isomer shift is against Ir metal, from the density at the nucleus by a straight line that is fitted to the measured shifts of 7 sites. So few sites make the known error itself unsure, and five of them are complex ions, which we calculated in salts of our own choice."]}, "run_times": {"this_property": ["r²SCAN single point with electric field gradients (16 atoms, 1,000 k-points, spin-polarised): 7.4 min on 16 vCPUs (Intel Xeon).", "r²SCAN single point with electric field gradients on a coarser k-mesh as a check (16 atoms, 480 k-points, spin-polarised): 52 s on 16 vCPUs (Intel Xeon).", "r²SCAN single point (16 atoms, 480 k-points, spin-polarised): 50 s on 16 vCPUs (AMD EPYC).", "Together these used 2.4 vCPU-hours."]}}